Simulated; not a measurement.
{"formula": "TiSn7O16", "space_group": "Immm", "property": "dielectric response", "method": {"name": "r²SCAN perturbation theory, at 0 K", "program": "dft", "known_error": "In our tests against measurements, in r²SCAN, electronic permittivities under 5, in transition metals' compounds, were typically 10% off (4 crystals), and static ones under 20 were 4% off (85, mostly measured at room temperature)."}, "notes": ["The indices and the reflectance, at normal incidence, hold well below the gap and above the vibrations, and the polarisability is by Clausius and Mossotti's relation. A single permittivity is a mean over directions, and the single index and the reflectance follow from the mean electronic permittivity. The principal indices are listed lowest first, and the birefringence is their spread.", "Tensors have x along a and y in the plane of a and b, and a Born tensor is that of the atom at its site's listed position, with a row for each direction of the field. An element's sites are numbered in the structure's order.", "The listed frequencies are harmonic, at Γ and transverse, with each degenerate set given once. Stability away from Γ wasn't calculated.", "The values leave out spin–orbit coupling.", "The remaining notes are on the crystal's structure and ground state.", "The gap in r²SCAN is typically 20 to 30% too narrow, by our tests."], "structure": {"cell": {"a": 6.7, "b": 6.708, "c": 12.692}, "sites": [["Ti", "2a", 0, 0, 0], ["Sn", "2c", 0.5, 0.5, 0], ["Sn", "4i", 0, 0, 0.2474], ["Sn", "4j", 0.5, 0, 0.1236], ["Sn", "4j", 0.5, 0, 0.3757], ["O", "4e", 0.2988, 0, 0], ["O", "4f", 0.1955, 0.5, 0], ["O", "8l", 0, 0.1904, 0.1189], ["O", "8l", 0, 0.1944, 0.374], ["O", "8m", 0.3058, 0, 0.2499]], "relaxed_in": "r²SCAN", "starting_structure": "an ordered model of a disordered alloy, made by putting other elements into a structure from the Materials Project or the Crystallography Open Database and relaxing it with the learned potential PET-OMat"}, "values": {"static_permittivity": 15.7, "electronic_permittivity": 4.37, "ionic_permittivity": 11.4, "refractive_index": 2.09, "principal_refractive_indices": [2.037, 2.071, 2.165], "birefringence": 0.127, "reflectance_below_the_gap": 0.125, "electronic_polarisability_Å3_per_formula_unit": 36.0, "static_permittivity_tensor": [[18.1, 0, 0], [0, 15.9, 0], [0, 0, 13.3]], "electronic_permittivity_tensor": [[4.29, 0, 0], [0, 4.15, 0], [0, 0, 4.69]], "born_charges_e": [{"site": "Ti", "mean": 5.78, "tensor": [[6.15, 0, 0], [0, 4.79, 0], [0, 0, 6.4]]}, {"site": "Sn1", "mean": 4.28, "tensor": [[4.6, 0, 0], [0, 3.72, 0], [0, 0, 4.52]]}, {"site": "Sn2", "mean": 4.29, "tensor": [[4.5, 0, 0], [0, 3.4, 0], [0, 0, 4.98]]}, {"site": "Sn3", "mean": 4.39, "tensor": [[4.16, 0, 0], [0, 4.54, 0], [0, 0, 4.46]]}, {"site": "Sn4", "mean": 4.45, "tensor": [[3.79, 0, 0], [0, 5.01, 0], [0, 0, 4.55]]}, {"site": "O1", "mean": -2.48, "tensor": [[-4.06, 0, 0], [0, -1.3, 0], [0, 0, -2.1]]}, {"site": "O2", "mean": -2.09, "tensor": [[-2.77, 0, 0], [0, -1.42, 0], [0, 0, -2.1]]}, {"site": "O3", "mean": -2.43, "tensor": [[-1.31, 0, 0], [0, -3.09, -0.63], [0, -0.67, -2.9]]}, {"site": "O4", "mean": -2.17, "tensor": [[-1.41, 0, 0], [0, -2.78, -0.05], [0, -0.03, -2.3]]}, {"site": "O5", "mean": -2.19, "tensor": [[-2.78, 0, -0.05], [0, -1.38, 0], [-0.16, 0, -2.42]]}], "infrared_active_frequencies_cm-1": [99, 106, 131, 149, 197, 205, 211, 229, 241, 247, 256, 270, 291, 293, 322, 341, 345, 401, 432, 466, 494, 519, 537, 543, 552, 557, 593, 601, 602, 621, 674, 729, 745], "permittivity_that_each_adds": [0.34, 0.12, 0.14, 0.11, 0.21, 0.03, 0.73, 0.0, 2.37, 2.31, 0.02, 0.11, 0.52, 0.19, 0.11, 0.01, 0.08, 2.27, 0.11, 0.14, 0.35, 0.02, 0.0, 0.0, 0.26, 0.01, 0.17, 0.0, 0.35, 0.3, 0.0, 0.0, 0.0], "other_optical_frequencies_cm-1": [100, 101, 123, 136, 183, 194, 203, 224, 233, 240, 257, 258, 263, 283, 287, 290, 303, 304, 323, 384, 438, 471, 504, 518, 530, 536, 552, 562, 590, 597, 598, 612, 700, 734, 741, 770], "highest_polar_longitudinal_frequency_cm-1": 758}, "ground_state": {"method": "r²SCAN", "program": "dft", "energy_above_hull_meV_per_atom": 15, "magnetic_order": "none"}, "notes_on_the_results": {"notes": ["Of the 11.4 that the ions add to the mean permittivity, 2.37 comes from the vibration at 241 cm⁻¹ (kinetic energy 85% O and 12% Sn), 2.31 from that at 247 cm⁻¹ (82% O and 18% Sn) and 2.27 from that at 401 cm⁻¹ (83% O and 13% Sn). The lowest vibration that adds 0.1 or more is at 99 cm⁻¹ (73% Sn and 22% Ti), and adds 0.34. The polar vibrations' mean frequency, weighted by what each adds and taken over inverse squares, is 244 cm⁻¹.", "The lowest optical vibration's kinetic energy is 73% Sn and 22% Ti, and the highest one's 100% O.", "The structure's symmetry forbids piezoelectricity."]}, "run_times": {"this_property": ["r²SCAN DFPT Γ-point phonons, permittivity and Born charges with their ground state (24 atoms, 72 k-points, further k-points of its own for the field's response): 95 s on 16 vCPUs (AMD EPYC)."]}}